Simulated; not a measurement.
{"formula": "Ru2VGa", "space_group": "Fm-3m", "property": "shifts of the vibrations at Γ with pressure", "method": {"name": "harmonic modes at Γ, from force constants by perturbation theory in r²SCAN, in cells with 2% less and more volume, with the shape and atoms relaxed", "program": "The DFT code, with our own scripts for the modes and their slopes", "known_error": "In our only test on a metal, Sb, the slope was nearly twice the measured one, while in 14 insulators without moments, half of 62 measured slopes, all under 10 cm⁻¹ per GPa, were met within 0.4."}, "notes": ["A Grüneisen parameter is −d ln ν/d ln V, and a slope is that times the frequency over the bulk modulus, both at zero pressure and 0 K.", "In our tests on 20 non-magnetic metals in r²SCAN, 1.5 times the k-points along each axis changed the highest line's Grüneisen parameter by 3% or less in 18, and by 10 and 14% in the other two.", "In our tests, two codes' Grüneisen parameters differed by up to 0.15 for lines above 170 cm⁻¹, and mostly by up to 0.4 for those from 90 to 150, and none under 90 was compared.", "The k-points can move a metal's low modes far: in our tests a denser mesh raised one by half in one metal, and made a large imaginary one real in another."], "caution": "Some of these results are doubtful; see the notes after them.", "structure": {"cell": {"a": 5.973}, "sites": [["Ru", "8c", 0.25, 0.25, 0.25], ["V", "4a", 0, 0, 0], ["Ga", "4b", 0.5, 0.5, 0.5]], "relaxed_in": "r²SCAN", "starting_structure": "a calculated one from the Materials Cloud three-dimensional crystals database, as copied in the data set Massive Atomic Diversity"}, "values": {"highest_mode_slope_cm-1_per_GPa": 1.8, "highest_mode_gruneisen_parameter": 1.81, "least_gruneisen_parameter_of_modes_from_50_cm-1": 1.81, "modes": [{"frequency_cm-1": 192, "symmetry": "T1u", "allowed_in": "infrared", "gruneisen_parameter": 3.1, "slope_cm-1_per_GPa": 2.3, "kinetic_energy_and_motion": "V 84%"}, {"frequency_cm-1": 234, "symmetry": "T1u", "allowed_in": "infrared", "gruneisen_parameter": 2.01, "slope_cm-1_per_GPa": 1.8, "kinetic_energy_and_motion": "Ga 77%, Ru 23%"}, {"frequency_cm-1": 252, "symmetry": "T2g", "allowed_in": "Raman", "gruneisen_parameter": 1.81, "slope_cm-1_per_GPa": 1.8, "kinetic_energy_and_motion": "Ru 100%"}], "bulk_modulus_GPa": 260}, "ground_state": {"method": "r²SCAN", "program": "dft", "energy_above_hull_meV_per_atom": 0, "magnetic_order": "none"}, "notes_on_the_results": {"notes": ["If it's really a metal, free electrons largely hide the infrared lines.", "A separate calculation of its harmonic spectrum, by frozen waves, found no imaginary mode at its own wavevectors."]}, "run_times": {"this_property": ["r²SCAN relaxation in a fixed cell, 3 runs (4 atoms, 16×16×16 k-mesh, 1 step): 9 to 12 s each on 4 vCPUs (AMD EPYC), summing to 31 s.", "r²SCAN DFPT Γ-point phonons with their ground state, 3 runs (4 atoms, 16×16×16 k-mesh): 2.0 to 2.4 min each on 16 vCPUs (AMD EPYC), summing to 6.6 min.", "Together these used 1.8 vCPU-hours."]}}